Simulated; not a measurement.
{"formula": "C12H8N6", "space_group": "P2_1/c", "property": "relaxed structure and formation energy", "method": {"name": "r²SCAN+rVV10", "program": "dft", "known_error": "On molecular and organic crystals with hydrogen in our tests, none with a Hubbard U, it put 14 formation energies 0.1 eV per atom below their measured enthalpies, and made volumes 5% too small, on average. Its competing phases and elements may have used any of our builds. Put on one zero, their energies agreed within 0.13 meV per atom in nine of ten, but about one magnetic run in fifty ended in another state."}, "notes": ["The hull is built from a list of measured and predicted phases of these elements, in the same method. Most of those were relaxed by a learned potential and then loosely by DFT, which in a few left the potential's cell as it was.", "The formation energy leaves out zero-point energy, which matters with so much hydrogen.", "The cohesive energy is relative to free atoms, and not to free molecules.", "An organic compound can lie far above the hull and still keep, since its bonds change only over high barriers.", "The groups are judged by their atoms' distances, and leave out bonds to metals.", "A label such as C1 counts that element's sites, in the structure's order.", "The formation energy is relative to graphite, H₂ molecules and N₂ molecules.", "Our list of phases has no other structure of this formula, so none was compared."], "caution": "Some of these results are doubtful; see the notes after them.", "values": {"formation_energy_eV_per_atom": 0.16, "energy_above_hull_meV_per_atom": 327, "cohesive_energy_eV_per_atom": 5.22, "band_gap_eV": 1.48, "gap_is_direct": true, "least_direct_gap_eV": 1.48, "density_g_per_cm3": 1.62, "volume_Å3_per_atom": 9.29, "magnetic_order": "none", "covalent_groups_of_non_metals_per_formula_unit": {"C12H8N6": 1}, "dimensions_of_bonding": 0, "is_polar": false, "nearest_neighbours_Å": {"C–H": 1.08, "N–N": 1.31, "C–N": 1.34, "C–C": 1.39}, "neighbours": {"C1 and C2": "1 H at 1.08 Å and 2 C at 1.39 to 1.40 Å (C–C–C 118 to 119°)", "C3": "3 C (1 at 1.39, 1 at 1.40 and 1 at 1.47 Å)", "C4 and C5": "1 H at 1.09 Å, 1 N at 1.34 Å and 1 C at 1.39 Å (N–C–C 124°)", "C6": "2 N at 1.34 and 1.35 Å and 1 C at 1.47 Å", "H1, H2, H3 and H4": "1 C at 1.08 to 1.09 Å", "N1": "2 C at 1.34 Å (117° apart)", "N2 and N3": "1 N at 1.31 Å and 1 C at 1.34 to 1.35 Å (N–N–C 118°)"}, "lowest_mixture_of_other_formulas": [{"formula": "C3H6N6", "space_group": "P2_1/c", "share_of_atoms": 0.481, "formation_energy_eV_per_atom": -0.23}, {"formula": "C", "share_of_atoms": 0.365}, {"formula": "NH3", "space_group": "P2_13", "share_of_atoms": 0.154, "formation_energy_eV_per_atom": -0.365, "structure_is_from": "the Materials Project"}], "energy_above_that_mixture_meV_per_atom": 327}, "structure": {"cell": {"a": 4.965, "b": 5.267, "c": 18.488, "beta": 92.1}, "sites": [["C", "4e", 0.046, 0.114, 0.3429], ["C", "4e", 0.0808, 0.2241, 0.1009], ["C", "4e", 0.0907, 0.5658, 0.8974], ["C", "4e", 0.1712, 0.5812, 0.2055], ["C", "4e", 0.2893, 0.2071, 0.1529], ["C", "4e", 0.3096, 0.5311, 0.9519], ["H", "4e", 0.055, 0.0776, 0.0602], ["H", "4e", 0.1776, 0.2762, 0.3386], ["H", "4e", 0.2176, 0.7227, 0.2469], ["H", "4e", 0.4243, 0.0447, 0.153], ["N", "4e", 0.3381, 0.1175, 0.704], ["N", "4e", 0.3428, 0.7095, 0.0036], ["N", "4e", 0.4631, 0.1785, 0.4477]], "relaxed_in": "r²SCAN+rVV10", "before_relaxation": {"source": "a measured one from the Crystallography Open Database", "space_group": "P2_1/c", "cell": {"a": 5.003, "b": 5.404, "c": 18.788, "beta": 92.78}, "sites": [["C", "4e", 0.0413, 0.094, 0.3436], ["C", "4e", 0.0739, 0.2155, 0.0996], ["C", "4e", 0.091, 0.5773, 0.898], ["C", "4e", 0.1745, 0.5552, 0.2042], ["C", "4e", 0.2818, 0.1916, 0.1509], ["C", "4e", 0.3112, 0.5363, 0.9524], ["H", "4e", 0.045, 0.0934, 0.0637], ["H", "4e", 0.1531, 0.2348, 0.3394], ["H", "4e", 0.2099, 0.6756, 0.2403], ["H", "4e", 0.3921, 0.0488, 0.1494], ["N", "4e", 0.3358, 0.142, 0.7024], ["N", "4e", 0.3462, 0.7071, 0.0042], ["N", "4e", 0.4586, 0.1699, 0.447]]}}, "measured": ["Measured at 150 K: a = 5.003 Å, b = 5.404 Å, c = 18.788 Å and β = 92.78° (Oxtoby et al., CrystEngComm, 2003; COD 7204617). The relaxed volume is 4.8% smaller. In the measured cell, the relaxed fractional coordinates put every atom but H within 0.15 Å of its measured place, and every H within 0.29 Å. A measured place of H is often rough, above all where it was found with X-rays, which hardly see H and put it too near the atom that it is bonded to."], "notes_on_the_results": {"notes": ["DFT reaches this structure both by itself and after a learned potential has taken the relaxation's first steps. No distortion of lower symmetry was looked for, except any that an order of spins or orbitals brings, so the crystal may be unstable against one.", "The strongest bonds, judged by their lengths, form separate C₁₂H₈N₆ groups, and the shortest contact between those is H–H at 2.41 Å. Between atoms other than H it is C–C at 3.15 Å.", "No moments survive from a start with parallel spins.", "The band gap is direct, at Γ.", "In our tests on crystals of molecules, so narrow a gap in r²SCAN+rVV10 was typically 25 to 40% narrower than HSE06's, which may itself be too narrow."]}, "run_times": {"relaxation_and_ground_state": ["The learned potential PET-MAD, first guess at the structure, which DFT may not use (52 atoms): 52 s on 4 vCPUs (AMD EPYC).", "r²SCAN+rVV10 single point, 2 runs (52 atoms, spin-polarised): 8 s (18 k-points) and 9 s (16 k-points) on 16 vCPUs (AMD EPYC).", "r²SCAN+rVV10 relaxation, 5 runs (52 atoms): from 8 s (24 k-points, 2 steps) to 17 s (84 k-points, 2 steps) on 16 vCPUs (AMD EPYC), summing to 66 s.", "r²SCAN+rVV10 single point with band energies, 2 runs (52 atoms, 24 k-points): 7 s (bands at 5 k-points) and 21 s (bands at 50 k-points) on 16 vCPUs (AMD EPYC).", "Together these used 33 vCPU-minutes."]}}